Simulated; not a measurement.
{"formula": "ScCu5In7", "space_group": "Imm2", "property": "optical response and colour of a metal", "method": {"name": "r²SCAN", "program": "dft", "known_error": "In our tests on 21 metals, its reflectance near 633 nm missed the measured one by 4 percentage points in the median, but by 19 to 28 in copper, TiN and AuAl₂, and in an earlier test by 38 in VN."}, "notes": ["The spectrum is that of independent particles, without local fields or spin–orbit coupling. The free electrons' damping isn't calculated, but taken as 0.1 eV. The transitions between bands are smeared by 0.1 eV, and their lifetimes, which would smooth peaks and dips, are left out.", "A reflectance is a flat surface's at normal incidence, and the colour is that of its mirror reflection in daylight. They and ε are means over polarisations. The film is free-standing and has that mean ε, and the sunlight is AM1.5G. The sphere is far smaller than the wavelength, and a value for a range is a mean over photon energy.", "r²SCAN puts the filled d bands of Cu too high, so any transitions from them begin too low, in a true metal by some tenths of an eV.", "The lowest plasmon is taken as the first energy at which ε₁ rises through zero with an ε₂ under 2, or under 5 if that zero is sharp. The strongest peak of energy loss can lie far higher. Over 8 eV ε₁ often grazes zero, so the plasmon can be many eV wide, and another zero could have counted. Its energy hasn't been tested against measurement."], "values": {"unscreened_plasma_energy_of_free_electrons_eV": 4.75, "least_unscreened_plasma_energy_over_polarisations_eV": 4.45, "polarisation_of_plasmon_and_onset": "none, as they are those of the mean ε", "lowest_plasmon_eV": 12.18, "interband_onset_eV": null, "reflectance_percent": {"450 nm": 72, "550 nm": 72, "633 nm": 70, "650 nm": 70}, "permittivity_at_633_nm": {"ε1": -12, "ε2": 42}, "interband_ε2": {"0.5 eV": 68, "0.75 eV": 42, "1 eV": 37, "1.25 eV": 45, "1.5 eV": 48, "2 eV": 41, "3 eV": 15, "5 eV": 5.4}, "plasmonic_quality_−ε1/ε2_at_633_nm": 0.29, "colour_CIELAB": {"L*": 88, "a*": -1, "b*": 0, "C*": 1}, "sunlight_absorbed_by_an_opaque_piece_percent": 31, "daylight_through_a_10_nm_film_percent": 10, "width_of_hyperbolic_range_eV": 0.0, "absorption_of_a_small_sphere_in_water_um2_per_um3": {"400 to 700 nm": 8.8, "700 to 1350 nm": 3.0}, "mean_interband_ε2_from_800_to_2500_nm": 45}, "structure": {"cell": {"a": 5.513, "b": 9.285, "c": 9.261}, "sites": [["Sc", "2a", 0, 0, 0], ["Cu", "2b", 0, 0.5, 0.253], ["Cu", "8e", 0.2428, 0.2449, 0.7496], ["In", "2a", 0, 0, 0.3451], ["In", "2a", 0, 0, 0.6657], ["In", "2b", 0, 0.5, 0.7353], ["In", "4d", 0, 0.3193, 0.4841], ["In", "4d", 0, 0.3302, 0.0118]], "relaxed_in": "r²SCAN", "starting_structure": "a guess, made by putting other elements into a known structure and scaling its cell"}, "ground_state": {"method": "r²SCAN", "program": "dft", "energy_above_hull_meV_per_atom": 92, "magnetic_order": "none"}, "notes_on_the_results": {"notes": ["The free electrons' plasma energy is 4.75 eV (4.9 along a, 4.9 along b and 4.4 along c). The mean ε₁ first rises through zero at 0.98 eV, but with an ε₂ of 39 that is too damped to count as a plasmon. The lowest zero that is sharp, or has little loss, is the plasmon at 12.18 eV.", "Up to 8 eV, the mean ε₂ of the transitions between bands has a local peak of 49 at 1.6 eV. It is already over 1 at 0.3 eV, the lowest energy that is looked at, so no onset is given. A clear window, in which it stays under 1 just above the plasmon, is looked for only where the plasmon lies under 5 eV.", "The absorption of a small sphere of it in water has no strong, clear peak between 0.5 and 5 eV, but rises to 83 μm² per μm³ by 5 eV. The sphere's plasmon needs ε₁ near −3.5 and a small ε₂.", "From 1.31 eV to 1.64 eV, ε₁ is negative for one polarisation and positive for another, and that is the widest of several such stretches. But to count as hyperbolic it has to be larger in size than ε₂ in both, and no such range is 0.05 eV wide. Within that stretch it comes nearest at 1.59 eV, where ε is 0.57 + 50i along a, −2.7 + 44i along b and 3.6 + 56i along c."]}, "run_times": {"this_property": ["r²SCAN single point with independent-particle optics (13 atoms, 256 k-points, 128-point k-mesh for the optics, 175 bands, k·p interpolation between the k-points): 2.7 min on 4 vCPUs (AMD EPYC)."]}}